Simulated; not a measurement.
{"formula": "BaP2O6", "space_group": "P2_12_12_1", "property": "elastic stiffness", "method": {"name": "r²SCAN, from the stresses under strains of about 1% with the atoms relaxed, at 0 K", "program": "dft", "known_error": "In our tests of r²SCAN on semiconductors and insulators without moments, the bulk modulus was typically 6% from the measured one (167 crystals), and the shear modulus 4%, mostly too high (57)."}, "notes": ["The constants are the independent ones, in Voigt's notation, with x along a and y in the plane of a and b.", "The first three moduli are a polycrystal's, as Hill's means of Reuss's and Voigt's bounds, and they give the sound speeds and the Debye temperature. The hydrostatic bulk modulus is a single crystal's, in the limit of zero pressure. The minimum conductivity is Cahill's estimate of what vibrations alone would carry in the same solid fully disordered, at high temperature, and isn't the crystal's.", "An elastically stable crystal can still have unstable vibrations.", "The remaining notes are on the crystal's structure and ground state.", "The gap in r²SCAN is typically 20 to 30% too narrow, by our tests."], "structure": {"cell": {"a": 4.511, "b": 8.35, "c": 13.434}, "sites": [["Ba", "4a", 0.0107, 0.0554, 0.124], ["P", "4a", 0.0368, 0.3234, 0.6536], ["P", "4a", 0.0412, 0.9711, 0.3952], ["O", "4a", -0.0003, 0.868, 0.7402], ["O", "4a", 0.0249, 0.882, 0.2994], ["O", "4a", 0.0309, 0.66, 0.8829], ["O", "4a", 0.0384, 0.3814, 0.0127], ["O", "4a", 0.1319, 0.6391, 0.1155], ["O", "4a", 0.1342, 0.9558, 0.9154]], "relaxed_in": "r²SCAN", "starting_structure": "a measured one from the Crystallography Open Database"}, "values": {"bulk_modulus_GPa": 48.9, "shear_modulus_GPa": 27.0, "young_modulus_GPa": 68.3, "poisson_ratio": 0.27, "elastically_stable": true, "elastic_constants_GPa": {"C11": 133, "C12": 32.3, "C13": 25.3, "C22": 76.3, "C23": 22.8, "C33": 83.5, "C44": 15.4, "C55": 29.8, "C66": 26.7}, "density_g_per_cm3": 3.88, "hydrostatic_bulk_modulus_GPa": 47.3, "bulk_modulus_bounds_GPa": [47.3, 50.4], "shear_modulus_bounds_GPa": [25.4, 28.5], "universal_anisotropy_index": 0.69, "bulk_over_shear_modulus": 1.81, "young_moduli_along_x_y_z_GPa": [116, 64.9, 74.6], "linear_compressibilities_along_x_y_z_per_TPa": [3.73, 9.02, 8.38], "longitudinal_sound_speed_km_per_s": 4.68, "transverse_sound_speed_km_per_s": 2.64, "mean_sound_speed_km_per_s": 2.93, "debye_temperature_K": 362, "minimum_lattice_thermal_conductivity_W_per_m_K": 0.95}, "measured": ["Measured on Ba(PO3)2 (amorphous): density 3.66 g/cm³ (melt-quenched glass)."], "ground_state": {"method": "r²SCAN", "program": "dft", "energy_above_hull_meV_per_atom": 0, "magnetic_order": "none"}, "run_times": {"this_property": ["r²SCAN relaxation in a fixed cell for the elastic constants, 7 runs (36 atoms, 40 k-points): from 47 s (5 steps) to 82 s (8 steps) on 16 vCPUs (AMD EPYC), summing to 8.0 min."]}}